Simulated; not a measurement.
{"formula": "HgZn3Te4", "space_group": "Pmn2_1", "property": "surface energy and band edges", "of": {"face": "(1 0 0)", "terminations": ["HgZnTe2, with Te at 2.08 Å beneath it as cut", "Te, with 2 Zn at 0.10 Å beneath it as cut"]}, "method": {"name": "r²SCAN+rVV10 on a slab, with HSE06 for the band edges that are marked so", "program": "dft", "known_error": "In our tests on ten faces, ionisation energies were on average 0.4 eV off in HSE06 and 0.8 in r²SCAN, and up to 1.1 and 1.7 too low (MgO), and seven faces' affinities 0.3 and 0.4 eV off on average, and up to 0.9 and 1.2; the surface energy is untested."}, "notes": ["The cut breaks 5.5 Zn–Te (2.62 to 2.64 Å) and 1.8 Hg–Te (2.82 Å) bonds per nm², for the two new faces together.", "The slab's two sides differ, so its energy and stress are their means, and any pair of numbers is in the order of the terminations.", "The slab is bare and stoichiometric. A learned potential (PET-OMat) chose its cut and starting positions, from which r²SCAN+rVV10 relaxed it, with its middle held. A reconstruction may have been missed.", "The remaining notes are on the crystal's structure and ground state.", "Without spin–orbit coupling, a narrow gap in r²SCAN+rVV10 of a compound of Sb, Te, Hg or Tl can be too wide as well as too narrow.", "With spin–orbit coupling a gap in r²SCAN+rVV10 is usually too narrow, so it needn't be nearer the real one than the gap without."], "values": {"mean_surface_energy_J_per_m2": 0.34, "ionisation_energy_eV": [5.17, 5.18], "electron_affinity_eV": [3.98, 4.0], "ionisation_energy_hse06_eV": [5.41, 5.43], "electron_affinity_hse06_eV": [3.76, 3.78], "mean_tensile_surface_stress_averaged_over_directions_N_per_m": 0.3, "outer_atoms_move_out_from_slab_middle_A": [{"Hg": -0.53, "Zn": -0.57, "Te": 0.14}, {"Te": 0.24}]}, "structure": {"cell": {"a": 8.719, "b": 7.549, "c": 7.193}, "sites": [["Hg", "2a", 0, 0.1658, 0], ["Zn", "2a", 0, 0.8273, 0.4953], ["Zn", "4b", 0.2496, 0.335, 0.4935], ["Te", "2a", 0, 0.1617, 0.3906], ["Te", "2a", 0, 0.8155, 0.8617], ["Te", "4b", 0.2388, 0.6594, 0.3604]], "relaxed_in": "r²SCAN+rVV10", "starting_structure": "a calculated one from the Alexandria database", "slab": {"atoms": 48, "thickness_A": 26.2, "surface_cell": {"a": 7.19, "b": 7.55, "gamma": 90.0}}}, "ground_state": {"method": "r²SCAN+rVV10", "program": "dft", "energy_above_hull_meV_per_atom": 9, "magnetic_order": "none"}, "notes_on_the_results": {"notes": ["The values leave out spin–orbit coupling, which takes the crystal's gap from 1.18 to 0.93 eV, and can move both band edges."]}, "run_times": {"this_property": ["The learned potential PET-OMat, first guess at the structure, which DFT may not use (16 atoms): 12 s on 4 vCPUs (Intel Xeon).", "The learned potential PET-OMat, screening and relaxations of candidate slabs, 4 runs (at most 128 atoms): from 53 s (1 face) to 5.5 min (13 faces) on 16 vCPUs (AMD EPYC), summing to 9.1 min.", "r²SCAN+rVV10 relaxation in a fixed cell, 2 runs (32 atoms, 6 k-points, cell with vacuum): 76 s (5 steps) and 1.9 min (6 steps) on 4 vCPUs (Intel Xeon 6975P-C).", "r²SCAN+rVV10 relaxation in a fixed cell (32 atoms, 9 k-points, cell with vacuum, 4 steps): 43 s on 16 vCPUs (Intel Xeon).", "r²SCAN+rVV10 single point, 3 runs (32 atoms, cell with vacuum): from 15 s (9 k-points) to 19 s (6 k-points) on 16 vCPUs, summing to 50 s.", "r²SCAN+rVV10 single point, 3 runs (16 atoms): from 22 s (3×3×3 k-mesh) to 33 s (30 k-points) on 4 vCPUs (Intel Xeon), summing to 88 s.", "r²SCAN+rVV10 relaxation in a fixed cell, 7 runs (cell with vacuum): from 31 s (32 atoms, 6 k-points, 6 steps) to 59 s (48 atoms, 6 k-points, 5 steps) on 16 vCPUs (AMD EPYC), summing to 5.6 min.", "r²SCAN+rVV10 single point, 9 runs (cell with vacuum): from 14 s (32 atoms, 4 k-points) to 39 s (48 atoms, 9 k-points) on 16 vCPUs (AMD EPYC), summing to 4.0 min.", "r²SCAN+rVV10 single point, 4 runs (32 atoms, 4 k-points, cell with vacuum): 29 to 57 s each on 4 vCPUs (AMD EPYC), summing to 3.0 min.", "r²SCAN+rVV10 single point with band energies, 5 runs (48 atoms, cell with vacuum): from 74 s (9 k-points, bands at 16 k-points) to 1.7 min (9 k-points, bands at 20 k-points) on 16 vCPUs (AMD EPYC), summing to 6.9 min.", "r²SCAN+rVV10 single point with band energies, 2 runs (16 atoms, bands at 1 k-point): 15 s (3×3×3 k-mesh) and 18 s (36 k-points) on 4 vCPUs (AMD EPYC).", "HSE06 single point with band energies (16 atoms, 36 k-points, bands at 2 k-points): 33 s on 32 vCPUs (AMD EPYC).", "HSE06 single point, 5 runs (32 atoms, 4 k-points, cell with vacuum): 60 to 87 s each on 16 vCPUs (AMD EPYC), summing to 6.1 min.", "Together these used 9.7 vCPU-hours.", "These runs were for 5 cuts of its faces together."]}}